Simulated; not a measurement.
{"formula": "La11Pd4Zn9", "space_group": "Cmmm", "property": "Bader charges", "method": {"name": "r²SCAN, with Bader's analysis of the density", "program": "our DFT code", "known_error": "In our tests on over 100 crystals, our DFT code's and VASP's mean charges of an element differed by 0.01 e in the median, and by about 0.3 e at most, in perchlorates, where our DFT code's match a calculation with all the electrons."}, "notes": ["Sites are numbered by element in the order of the structure's list, and are given only where an element's atoms differ by 0.05 e or more.", "A Bader charge is not an oxidation state: in a salt it's usually smaller, and in an alloy it also counts how the atoms share the space.", "Our own script averages the atoms' charges, and gives any maximum of the density on a bond between two like atoms of a non-metal or metalloid to those atoms.", "Electrons between the atoms, as in an electride, count as an atom's unless the density has a maximum there."], "structure": {"cell": {"a": 14.304, "b": 21.789, "c": 3.847}, "sites": [["La", "2a", 0, 0, 0], ["La", "4g", 0.2963, 0, 0], ["La", "4i", 0, 0.1673, 0], ["La", "4i", 0, 0.3722, 0], ["La", "8p", 0.2333, 0.1765, 0], ["Pd", "8q", 0.1554, 0.3981, 0.5], ["Zn", "2c", 0.5, 0, 0.5], ["Zn", "8q", 0.0992, 0.268, 0.5], ["Zn", "8q", 0.1428, 0.0721, 0.5]], "relaxed_in": "r²SCAN", "starting_structure": "a calculated one from the Alexandria database"}, "values": {"mean_charges_e": {"La": 1.19, "Pd": -1.28, "Zn": -0.89}, "charges_of_unlike_sites_e": {"La1": 1.16, "La2": 1.38, "La3": 1.05, "La4": 1.37, "La5": 1.09, "Zn1": -0.57, "Zn2": -0.92, "Zn3": -0.93}, "mean_basin_volumes_Å3": {"La": 24.4, "Pd": 24.8, "Zn": 25.7}}, "ground_state": {"method": "r²SCAN", "program": "our DFT code", "energy_above_hull_meV_per_atom": 18, "magnetic_order": "none"}, "run_times": {"this_property": ["Our DFT code, r²SCAN single point with Bader charges (24 atoms, 168 k-points): 70 s on 16 vCPUs (Intel Xeon)."]}}